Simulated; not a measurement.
{"formula": "La2ZnRhO6", "space_group": "R-3", "property": "relaxed structure and formation energy", "method": {"name": "r²SCAN", "program": "dft", "known_error": "On oxides and halides in our tests, it missed measured formation enthalpies by 0.07 eV per atom and volumes by 1% on average. Its competing phases and elements may have used any of our builds. Put on one zero, their energies agreed within 0.13 meV per atom in nine of ten, but about one magnetic run in fifty ended in another state."}, "notes": ["A learned potential took the relaxation's first steps, and DFT finished it. No distortion of lower symmetry was looked for, except any that an order of spins or orbitals brings, so the crystal may be unstable against one.", "The hull is built from a list of measured and predicted phases of these elements, in the same method. Most of those were relaxed by a learned potential and then loosely by DFT, which in a few left the potential's cell as it was.", "In our tests the cohesive energies of 22 transition metals missed by 0.4 eV per atom on average, and a compound carries its elements' errors in proportion.", "Through its 9 O, La shares faces with 1 Zn and 1 Rh, edges with 6 La, 3 Zn and 3 Rh, and corners with 6 La. Through its 6 O, Zn shares faces with 2 La, edges with 6 La, and corners with 6 Rh. Through its 6 O, Rh shares faces with 2 La, edges with 6 La, and corners with 6 Zn.", "The formation energy is relative to double hcp La, hcp Zn, fcc Rh and O₂ molecules.", "Without a U, r²SCAN can turn an insulating oxide or halide with moments into a metal.", "The calculation leaves out spin–orbit coupling, which is strong on Rh, and can change or remove the moments, and with them the order and any gap.", "r²SCAN can give a metal moments that are too large, or that the real one lacks, and can choose the wrong order."], "caution": "Some of these results are doubtful; see the notes after them.", "structure": {"cell": {"a": 5.674, "c": 13.287}, "sites": [["La", "6c", 0, 0, 0.2509], ["Zn", "3a", 0, 0, 0], ["Rh", "3b", 0, 0, 0.5], ["O", "18f", 0.007, 0.4244, 0.2494]], "relaxed_in": "r²SCAN", "before_relaxation": {"source": "a calculated one from the Alexandria database", "space_group": "R-3", "cell": {"a": 5.746, "c": 13.369}, "sites": [["La", "6c", 0, 0, 0.2521], ["Zn", "3a", 0, 0, 0], ["Rh", "3b", 0, 0, 0.5], ["O", "18f", 0.0086, 0.4172, 0.2502]]}}, "values": {"formation_energy_eV_per_atom": -2.491, "energy_above_hull_meV_per_atom": 12, "cohesive_energy_eV_per_atom": 5.67, "band_gap_eV": 0.0, "states_at_fermi_level_per_eV_per_atom": 0.13, "unenhanced_sommerfeld_coefficient_mJ_per_K2_per_mol_of_atoms": 0.3, "density_g_per_cm3": 7.29, "volume_Å3_per_atom": 12.35, "magnetic_order": "ferromagnetic", "kind_of_order_is_decided_in_this_method": false, "net_moment_μB_per_formula_unit": 1.0, "dimensions_of_bonding": 3, "is_polar": false, "nearest_neighbours_Å": {"Rh–O": 2.0, "Zn–O": 2.06, "La–O": 2.39}, "neighbours": {"La": "9 O (3 at 2.39, 3 at 2.77 and 3 at 2.82 Å) [3 more O at 3.29 Å]", "Zn": "6 O at 2.06 Å [ZnO₆ octahedron, angles 87 to 93°]", "Rh": "6 O at 2.00 Å [RhO₆ octahedron]", "O": "1 Rh at 2.00 Å, 1 Zn at 2.06 Å (Rh–O–Zn 154°) and 3 La (1 at 2.39, 1 at 2.77 and 1 at 2.82 Å)"}, "shortest_distances_of_other_pairs_Å": {"La–Rh": 3.31, "La–Zn": 3.33, "La–La": 3.94, "Zn–Rh": 3.95}, "lowest_mixture_of_other_formulas": [{"formula": "La5Rh2O12", "space_group": "C2/m", "share_of_atoms": 0.633, "formation_energy_eV_per_atom": -2.791, "structure_is_from": "Alexandria"}, {"formula": "ZnO", "space_group": "P6_3mc", "share_of_atoms": 0.2, "formation_energy_eV_per_atom": -1.636, "structure_is_from": "the Materials Project"}, {"formula": "LaRhO3", "space_group": "Pnma", "share_of_atoms": 0.167, "formation_energy_eV_per_atom": -2.389, "structure_is_from": "the Materials Project"}], "energy_above_that_mixture_meV_per_atom": 2}, "measured": ["Measured on La2ZnRhO6 (P21/c): volume 12.50 Å³/atom (diffraction)."], "notes_on_the_results": {"notes": ["The states at the Fermi level are averaged over about 0.1 eV. Its bands overlap so little that this average may be what gives it most of them, so they and the Sommerfeld coefficient are only rough.", "The crystal lies 12 meV per atom above another structure of this formula, a measured one (COD 1521887) in space group P2_1/c. That structure has a formation energy of −2.503 eV per atom and 12.5 Å³ per atom, and is listed with 20 atoms in its primitive cell. On its own mesh of k-points, that structure's gap is 0.1 eV in r²SCAN (a full calculation may find another magnetic order, and a gap that differs by about 1 eV).", "The magnetic order is undecided, since the lowest states are too close to rank with confidence.", "A distortion to a lower symmetry strains the crystal by up to 0.9% and shifts atoms by up to 0.05 Å, which is averaged out in the structure that is given. Before that averaging, Rh has 6 O (4 at 1.98 and 2 at 2.03 Å).", "Any gap is under 0.05 eV, as the valence and conduction bands touch or nearly do. They are at most 0.01 eV apart."]}, "run_times": {"relaxation_and_ground_state": ["The learned potential PET-MAD, first guess at the structure, which DFT may not use (10 atoms): 11 s on 4 vCPUs (AMD EPYC).", "r²SCAN single point, 4 runs (10 atoms): from 7 s (80 k-points, spin-polarised) to 13 s (6×6×6 k-mesh, spin-polarised, light settings) on 4 vCPUs (AMD EPYC), summing to 39 s.", "r²SCAN single point, 19 runs (spin-polarised): from 7 s (20 atoms, 108 k-points, light settings) to 69 s (40 atoms, 128 k-points, light settings) on 16 vCPUs (AMD EPYC), summing to 5.8 min.", "r²SCAN relaxation, 6 runs (spin-polarised): from 11 s (10 atoms, 7×7×7 k-mesh, 5 steps) to 2.4 min (40 atoms, 100 k-points, 9 steps) on 16 vCPUs (AMD EPYC), summing to 5.3 min.", "r²SCAN single point with band energies, 4 runs (10 atoms, 9×9×9 k-mesh, spin-polarised): from 23 s (bands at 872 k-points) to 30 s (bands at 14 k-points) on 16 vCPUs (AMD EPYC), summing to 1.8 min.", "Together these used 3.5 vCPU-hours."]}}